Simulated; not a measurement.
{"formula": "Sr2DyRuO6", "space_group": "P2_1/c", "property": "lattice thermal conductivity", "of": {"temperature_K": 600}, "method": {"name": "the phonons' Boltzmann equation with three-phonon, four-phonon and isotope scattering but none by spins, and wave-like tunnelling between branches, on forces from r²SCAN", "program": "Our DFT code, phono3py 4.13 and FourPhonon 1.3, with our own scripts for the force constants", "known_error": "In our test of r²SCAN near 300 K on 7 crystals with such strongly damped phonons, it was typically a factor of 1.4 from the measured value, and mostly too low. None of those was a metal or a magnet, or held hydrogen."}, "notes": ["The crystal is taken as perfectly ordered, and any mixing of its elements on one kind of site, as in a solid solution, would usually lower the conductivity, and greatly if their masses differ widely.", "The conductivity is a mean over directions, for the perfect lattice as it is at 0 K, whether or not that survives to this temperature.", "The force constants were fitted to the forces in 70 randomly displaced supercells, with Born charges found by perturbation theory in our DFT code with PBEsol+U, on the crystal as relaxed in that, with a U of 3.5 eV on Ru.", "The forces are those of the antiferromagnetic state that was calculated, at 0 K. Heat that the spins carry is left out, and so is their scattering of phonons. That scattering would lower the lattice's part, above all where the spins are disordered. In our test at 300 K, MnF₂, MnO and MnTe, and NiO and Fe₂O₃ with a U, came out at 0.7 to 1.4 times their measured conductivities, but Cr₂O₃ at 3.4 times.", "The strongest bonds set the cubic forces' share, which says little of a loosely held atom.", "The carriers' medians are weighted by the heat that each mode carries, and that of the free path needn't be the product of the other two. These medians follow whichever modes still carry the heat, so more scattering can raise them.", "Branches are counted from the lowest at each wavevector.", "The phonons' mesh has 405 wavevectors, and a listed mode's share of the heat is that of all its equivalent wavevectors together. The modes nearest Γ also stand for the longer waves that the mesh misses, so their shares, and those of the lowest frequencies, depend on the mesh. The four-phonon rates are sampled at random, so the lifetime and share of a mode that is scattered mostly that way can be far off.", "Tunnelling between branches is in the conductivity, and is left out of the shares of the heat and of the medians.", "The 4f levels of Dy, which scatter phonons and hold heat in a real crystal, are left out.", "An element's sites are numbered in the order in which the structure lists them.", "The heat capacity and the diffusivity too are the vibrations' alone.", "Wavevectors q are in the reciprocal axes of the conventional cell.", "Our tests of these vibrations against measurement had no crystal with a partly filled 4f shell in the core.", "The remaining notes are on the crystal's structure and ground state.", "Dy is calculated as trivalent, with its 4f electrons held in the core, so their moment and levels are left out. Its PAW file is pslibrary's, regenerated with an added f projector that was set by agreement with VASP.", "r²SCAN can choose the wrong magnetic order, or give one to a crystal that really has none."], "caution": "Some of these results are doubtful; see the notes after them.", "structure": {"cell": {"a": 5.767, "b": 5.808, "c": 9.972, "beta": 124.99}, "sites": [["Sr", "4e", 0.2583, 0.0336, 0.7508], ["Dy", "2a", 0, 0, 0], ["Ru", "2d", 0.5, 0, 0.5], ["O", "4e", 0.1945, 0.0174, 0.2667], ["O", "4e", 0.2693, 0.6998, 0.0375], ["O", "4e", 0.3423, 0.2301, 0.0392]], "relaxed_in": "r²SCAN", "starting_structure": "a calculated one from the Materials Project"}, "values": {"conductivity_W_per_m_K": 1.8, "conductivity_by_axis_W_per_m_K": {"a": 1.7, "b": 1.7, "c": 1.8}, "principal_conductivities_W_per_m_K": [1.7, 1.7, 1.9], "isotopically_pure_conductivity_W_per_m_K": 1.8, "conductivity_in_100_nm_grains_W_per_m_K": 1.6, "conductivity_by_axis_within_one_100_nm_grain_W_per_m_K": {"a": 1.6, "b": 1.5, "c": 1.6}, "frequency_below_which_heat_is_carried_in_100_nm_grains_cm-1": {"50%": 63, "90%": 210}, "percent_of_heat_by_the_lowest_three_branches_in_100_nm_grains": 60, "lattice_thermal_diffusivity_mm2_per_s": 0.62, "isochoric_heat_capacity_MJ_per_m3_K": 2.86, "heat_carriers": {"median_free_path_nm": 11, "median_speed_km_per_s": 2.8, "median_lifetime_ps": 3.5, "percent_of_heat_capacity_that_carries_half_the_heat": 0.49}, "frequency_below_which_heat_is_carried_cm-1": {"50%": 60, "90%": 187}, "percent_of_heat_by_frequency_cm-1": {"0 to 50": 41, "50 to 100": 31, "100 to 150": 13, "150 to 200": 7, "200 to 250": 2, "250 to 300": 1, "300 to 350": 1, "over 350": 5}, "percent_of_heat_by_branch": {"1": 22, "2": 20, "3": 24, "4": 2, "5": 3, "6": 1, "7 to 60": 29}, "modes_that_carry_the_most_heat": [{"branch": 3, "at": "q = (0, 1/9, 0)", "equivalent_wavevectors": 2, "frequency_cm-1": 37, "speed_km_per_s": 5.7, "lifetime_ps": 10, "percent_of_heat": 3.4}, {"branch": 3, "at": "q = (1/9, 0, −1/5)", "equivalent_wavevectors": 2, "frequency_cm-1": 44, "speed_km_per_s": 5.7, "lifetime_ps": 9.1, "percent_of_heat": 3.3}, {"branch": 3, "at": "q = (1/9, 0, 0)", "equivalent_wavevectors": 2, "frequency_cm-1": 45, "speed_km_per_s": 5.5, "lifetime_ps": 9.0, "percent_of_heat": 3.2}, {"branch": 3, "at": "q = (0, 1/9, 1/5)", "equivalent_wavevectors": 4, "frequency_cm-1": 62, "speed_km_per_s": 5.7, "lifetime_ps": 4.9, "percent_of_heat": 3.0}, {"branch": 3, "at": "q = (1/9, 1/9, −1/5)", "equivalent_wavevectors": 4, "frequency_cm-1": 60, "speed_km_per_s": 5.7, "lifetime_ps": 4.8, "percent_of_heat": 2.9}, {"branch": 3, "at": "q = (0, 0, 1/5)", "equivalent_wavevectors": 2, "frequency_cm-1": 52, "speed_km_per_s": 6.1, "lifetime_ps": 6.5, "percent_of_heat": 2.9}, {"branch": 2, "at": "q = (0, 1/9, 0)", "equivalent_wavevectors": 2, "frequency_cm-1": 24, "speed_km_per_s": 3.7, "lifetime_ps": 16, "percent_of_heat": 2.2}, {"branch": 3, "at": "q = (1/9, 1/9, 0)", "equivalent_wavevectors": 4, "frequency_cm-1": 63, "speed_km_per_s": 5.7, "lifetime_ps": 3.5, "percent_of_heat": 2.1}], "heat_capacity_weighted_anharmonic_linewidth_percent_of_frequency": 6.4, "cubic_forces_at_classical_thermal_displacements_percent_of_harmonic": 21, "four_phonon_percent_of_heat_carrying_phonons_scattering": 17, "tunnelling_percent_of_conductivity": 31}, "ground_state": {"method": "r²SCAN", "program": "our DFT code", "energy_above_hull_meV_per_atom": 0, "magnetic_order_without_4f_moments": "antiferromagnetic"}, "notes_on_the_results": {"notes": ["The direction of the lowest principal value lies 20° from a.", "The conductivity would be 16% higher without four-phonon scattering, and unchanged in the relaxation-time approximation.", "Our own correction for the longest sound waves, which phono3py's mesh samples poorly, gives 12% of the conductivity.", "The grains' walls are taken to scatter every phonon. The conductivity in grains includes 0.55 W/(m K) of tunnelling, which was calculated again with the walls' scattering added to the modes' widths. The values by axis within one grain include tunnelling.", "Tunnelling isn't calculated again for the mean values without four-phonon scattering and with one isotope of each element, but is held at 0.55 W/(m K).", "By the fitted force constants, the lowest optical mode at Γ is 83 cm⁻¹, with 44% of its kinetic energy on Sr, 36% on Dy and 11% on O; and the lowest mode of the waves that double the cell, at q = (1/2, 0, 0), is 57 cm⁻¹, with 45% of its kinetic energy on Sr, 31% on Dy and 24% on O (14% on O1). A mode can be low because its atoms are heavy, so these shares needn't show which atom is held most loosely.", "At 600 K its phonons are strongly damped. Heat then also shifts their frequencies, which is left out, and can change the value by a third or more.", "A separate calculation of its harmonic spectrum, by frozen waves, found no imaginary mode at its own wavevectors.", "The remaining notes are on the crystal's structure and ground state.", "Without a U, the gap in r²SCAN of a compound with moments on an open d shell can be several times too narrow.", "The ground state leaves out spin–orbit coupling, which is strong on Ru, and can change or remove the moments, and with them the order and any gap."]}, "run_times": {"this_property": ["Drawing of randomly displaced supercells: 2 s on 4 vCPUs (AMD EPYC).", "Our DFT code, r²SCAN single point, 74 runs (spin-polarised): from 16 s (60 atoms, 6 k-points) to 81 s (100 atoms, 12 k-points) on 16 vCPUs, summing to 50 min.", "Our DFT code, PBEsol+U single point (20 atoms, 36 k-points, spin-polarised): 30 s on 4 vCPUs (AMD EPYC).", "Our DFT code, PBEsol+U single point (20 atoms, 150 k-points, spin-polarised): 30 s on 16 vCPUs (AMD EPYC).", "Our DFT code, PBEsol+U relaxation (20 atoms, 36 k-points, spin-polarised, 6 steps): 47 s on 16 vCPUs (AMD EPYC).", "Our DFT code, PBEsol+U single point with band energies, 2 runs (20 atoms, 150 k-points, spin-polarised): 42 s (bands at 29 k-points) and 65 s (bands at 147 k-points) on 16 vCPUs (AMD EPYC).", "Our DFT code, PBEsol+U DFPT permittivity and Born charges with their ground state (20 atoms, 96 k-points, 384-point k-mesh for the field's response in a reduced basis, spin-polarised): 7.3 min on 32 vCPUs (AMD EPYC).", "phono3py and FourPhonon, phonon Boltzmann transport with three-phonon scattering and randomly sampled four-phonon processes, after a fit of force constants to given forces (20 atoms, 405 three-phonon q-points): 8.8 min on 16 vCPUs (AMD EPYC).", "Together these used 20 vCPU-hours."]}}